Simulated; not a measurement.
{"formula": "KTl(SH)2", "space_group": "I4/m", "property": "spin–orbit splittings at the band edges", "method": {"name": "r²SCAN with spin–orbit coupling", "program": "dft", "known_error": "In our tests on 11 semiconductors with no atom heavier than tellurium, r²SCAN's split-off energies were typically 5% under the measured ones (in Carrier and Wei, arXiv:cond-mat/0403409), while its gaps are usually too narrow, and its spin splittings have had only one test against measurement (Sakano et al., arXiv:1205.3005)."}, "notes": ["The bands, and so the gap, were made self-consistent with spin–orbit coupling, with no atom moved.", "The crystal has an inversion, which with time reversal keeps every level twofold, so no band's spins are split.", "Coordinates of k are in the reciprocal axes of the conventional cell.", "The remaining notes are on the crystal's structure and ground state.", "The gap in r²SCAN is typically 20 to 30% too narrow, by our tests.", "With spin–orbit coupling a gap in r²SCAN is usually too narrow, so it needn't be nearer the real one than the gap without."], "structure": {"cell": {"a": 7.62, "c": 8.756}, "sites": [["K", "4d", 0, 0.5, 0.25], ["Tl", "4e", 0, 0, 0.2121], ["H", "8h", 0.2552, 0.3849, 0], ["S", "8h", 0.2075, 0.7346, 0]], "relaxed_in": "r²SCAN", "starting_structure": "a calculated one, made by putting other elements into a structure from the Materials Project or the Crystallography Open Database and relaxing it with the learned potential PET-OMat"}, "values": {"r²SCAN_gap_without_the_coupling_eV": 2.38, "r²SCAN_gap_with_the_coupling_eV": 2.1, "valence_top_at": "near k = (0, 0, 0.92)", "conduction_bottom_at": "zone-boundary point k = (0, 0, 1)", "valence_spin_splitting_meV": 0, "valence_spin_splitting_coefficient_α_eV_Å": 0, "conduction_spin_splitting_meV": 0, "conduction_spin_splitting_coefficient_α_eV_Å": 0}, "ground_state": {"method": "r²SCAN", "program": "dft", "energy_above_hull_meV_per_atom": 10, "magnetic_order": "none"}, "notes_on_the_results": {"notes": ["Without the coupling, neither edge is a threefold level that lies clear of the other bands, so no split-off energy is given."]}, "run_times": {"this_property": ["r²SCAN+SOC single point with band energies (12 atoms, 45 k-points, with a search for the band edges over many further k-points): 8 s on 16 vCPUs (AMD EPYC)."]}}